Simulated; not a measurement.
{"formula": "CdNpF6", "space_group": "Fm-3m", "property": "Bader charges", "method": {"name": "r²SCAN+U (U = 1 eV on Np), with Bader's analysis of the density", "program": "our DFT code", "known_error": "In our tests on over 100 crystals, our DFT code's and VASP's mean charges of an element differed by 0.01 e in the median, and by about 0.3 e at most, in perchlorates, where our DFT code's match a calculation with all the electrons."}, "notes": ["A Bader charge is not an oxidation state: in a salt it's usually smaller, and in an alloy it also counts how the atoms share the space.", "Our own script averages the atoms' charges, and gives any maximum of the density on a bond between two like atoms of a non-metal or metalloid to those atoms.", "The values leave out spin–orbit coupling.", "The remaining notes are on the crystal's structure and ground state.", "The ground state's moments on neptunium are the spins alone, without the orbital moments that spin–orbit coupling brings. The real moments on neptunium, and their order, may be quite different, or they may vanish.", "With spin–orbit coupling a gap in r²SCAN+U is usually too narrow, so it needn't be nearer the real one than the gap without.", "r²SCAN+U can choose the wrong magnetic order, or give one to a crystal that really has none."], "caution": "The crystal's structure or ground state is in some doubt; see the notes after the results.", "values": {"mean_charges_e": {"Cd": 1.58, "Np": 2.84, "F": -0.74}, "mean_basin_volumes_Å3": {"Cd": 14.5, "Np": 17.0, "F": 17.6}}, "structure": {"cell": {"a": 8.781}, "sites": [["Cd", "4a", 0, 0, 0], ["Np", "4b", 0.5, 0.5, 0.5], ["F", "24e", 0.2527, 0, 0]], "relaxed_in": "r²SCAN+U (U = 1 eV on Np)", "starting_structure": "a calculated one, made by putting other elements into a structure from the Materials Project or the Crystallography Open Database and relaxing it with the learned potential PET-OMat"}, "ground_state": {"method": "r²SCAN+U", "program": "our DFT code", "energy_above_hull_meV_per_atom": 61, "magnetic_order": "ferromagnetic", "kind_of_order_is_decided_in_this_method": false}, "notes_on_the_results": {"notes": ["The basins leave out 19% of the cell, where the density is under 0.001 electrons per bohr³.", "The remaining notes are on the crystal's structure and ground state.", "The magnetic order is undecided, since the lowest states are too close to rank with confidence.", "The gap depends on the order: in r²SCAN+U and on the same k-points, another state, with opposed spins and no net moment, has a gap that is 0.10 eV wider."]}, "run_times": {"this_property": ["Our DFT code, r²SCAN+U single point with Bader charges (8 atoms, 6×6×6 k-mesh, spin-polarised): 35 s on 4 vCPUs (Intel Xeon)."]}}